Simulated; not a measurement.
{"formula": "C4H12BrP", "space_group": "P6_3mc", "property": "band gap under pressure", "method": {"name": "r²SCAN+rVV10, from cells of slightly less and more volume with the shape and atoms relaxed, at 0 K", "program": "dft", "known_error": "In our tests of r²SCAN on nine mostly stiff crystals without moments, the gap's dE/d ln V was on average 1.0 eV from the measured one and its dE/dP 7 meV per GPa, though a soft crystal's error per GPa can be many times that."}, "notes": ["Its molecules, chains or layers are only weakly bound to one another, so the modulus, and any slope per GPa, is rough.", "The remaining notes are on the crystal's structure and ground state.", "In a crystal of molecules, the gap in r²SCAN+rVV10 was typically 35 to 45% narrower than by G₀W₀ in our tests."], "values": {"gap_slope_with_pressure_meV_per_GPa": 299, "gap_slope_with_log_volume_eV": -2.33, "least_direct_gap_slope_with_log_volume_eV": -2.37, "hydrostatic_bulk_modulus_GPa": 7.8}, "structure": {"cell": {"a": 6.968, "c": 9.655}, "sites": [["C", "2b", "1/3", "2/3", 0], ["C", "6c", 0.1935, 0.8065, 0.2454], ["H", "6c", 0.1944, 0.8056, 0.3586], ["H", "6c", 0.4187, 0.5813, 0.9628], ["H", "12d", 0.0238, 0.3065, 0.2062], ["P", "2b", "1/3", "2/3", 0.1854], ["Br", "2b", "1/3", "2/3", 0.5936]], "relaxed_in": "r²SCAN+rVV10", "starting_structure": "a measured one from the Crystallography Open Database"}, "ground_state": {"method": "r²SCAN+rVV10", "program": "dft", "energy_above_hull_meV_per_atom": 0, "band_gap_eV": 4.92, "magnetic_order": "none"}, "notes_on_the_results": {"notes": ["With 2% less and more volume (steps of 0.02 in ln V), and the shape and atoms relaxed, the pressure changes by +0.17 and −0.15 GPa, which is a bulk modulus of 7.8 GPa. Each 1% of volume changes a by 0.28% and c by 0.45%.", "The r²SCAN+rVV10 gap changes by +47 meV when squeezed and by −46 meV when stretched, so dE/d ln V is −2.33 eV and dE/dP is 298.8 meV per GPa.", "The least direct gap changes by +48 meV when squeezed and by −47 meV when stretched, so its dE/d ln V is −2.37 eV and its dE/dP is 303.9 meV per GPa.", "The remaining notes are on the crystal's structure and ground state.", "Its volume ends 5% smaller than in the measured structure from which it began. The calculation leaves out thermal and zero-point expansion."]}, "run_times": {"this_property": ["r²SCAN+rVV10 relaxation in a fixed cell, 7 runs (36 atoms, 108 k-points): from 7 s (2 steps) to 22 s (6 steps) on 16 vCPUs, summing to 87 s.", "r²SCAN+rVV10 single point with band energies, 3 runs (36 atoms, 48 k-points): from 7 s (bands at 25 k-points) to 11 s (bands at 35 k-points) on 16 vCPUs (AMD EPYC), summing to 27 s.", "Together these used 30 vCPU-minutes."]}}